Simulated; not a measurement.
{"formula": "Ra2ScPuO6", "space_group": "Fm-3m", "property": "orbital make-up of the electronic states", "method": {"name": "r²SCAN+U (U = 1 eV on Pu), with Löwdin's projections of the states", "program": "dft", "known_error": "We haven't tested it with a U on an f shell, and without a U another choice of orbitals often changes a share by 10 to 60% of itself, and typically moves a centre by 0.1 eV, or by 0.3 for an early metal's d and 0.7 for a metal's p."}, "notes": ["The DFT code projects the states on free atoms' orbitals, made orthogonal by Löwdin's method, and our own script averages over energy, so counts and shares are approximate.", "A shell's centre is the mean energy of the middle 80% of its filled states, over all its element's atoms, and its marks are the means around their 10% and 90% points. Its count includes its share of the bonds, so a formally empty shell has one too.", "What a shell has below the lowest energy that is counted, as in the 2s bands of N, O and F, is left out, so its count can be short.", "Energies are from the valence-band top, and states are counted down to −12 eV. A shell may have gaps between its marks, so its centre is a mean and needn't be a level. Weight in a distant band can pull a mark far out, and the centre too.", "The U lowers the filled states of the shell that it acts on and raises the empty ones, so these figures depend on its size.", "In reality the 5f states of Pu are much changed by spin–orbit coupling and by correlation, which are left out, so their figures are only a rough guide.", "The shares of the highest filled and the lowest empty state are means over any states that are degenerate with them. Those within 0.3 eV can differ, since a flatter band nearby can outweigh that state.", "The rest of the states lies in shells that aren't named, such as most elements' outer s, or in no orbital, as between the atoms. Most metals' empty p shells aren't projected on, so their neighbours' counts and shares take in part of that weight.", "The empty d shell of Ra is projected on for the shares, and not for the counts.", "The d shells of Ra, Sc and Pu are wide enough to take in part of the neighbours' states, so their weight in the filled states can be too high.", "The remaining notes are on the crystal's structure and ground state.", "Nearly all the compounds of Ra from which the hull is built are copies of like elements' compounds, so a missing competing phase is likelier than usual.", "r²SCAN+U can choose the wrong magnetic order, or give one to a crystal that really has none."], "caution": "The crystal's structure or ground state is in some doubt; see the notes after the results.", "values": {"filled_shells": {"Sc 3d": {"electrons_per_atom": 1.2, "centre_eV": -2.54, "lower_mark_eV": -4.2, "upper_mark_eV": -1.3}, "Pu 6d": {"electrons_per_atom": 1.7, "centre_eV": -3.16, "lower_mark_eV": -7.8, "upper_mark_eV": -2.1}, "Pu 5f": {"electrons_per_atom": 4.6, "centre_eV": -1.67, "lower_mark_eV": -2.8, "upper_mark_eV": -0.2}, "O 2p": {"electrons_per_atom": 5.0, "centre_eV": -1.97, "lower_mark_eV": -3.4, "upper_mark_eV": -0.6}}, "shares_within_0.3_eV_of_the_valence_band_top_percent": {"O 2p": 52, "Pu 5f": 41, "Ra 6d": 3, "Sc 3d": 1, "the rest": 3}, "shares_within_0.3_eV_of_the_conduction_band_bottom_percent": {"Pu 5f": 99, "the rest": 1}, "shares_of_the_highest_filled_state_percent": {"O 2p": 60, "Pu 5f": 37, "the rest": 3}, "shares_of_the_lowest_empty_state_percent": {"Pu 5f": 99, "the rest": 1}}, "structure": {"cell": {"a": 8.561}, "sites": [["Ra", "8c", 0.25, 0.25, 0.25], ["Sc", "4a", 0, 0, 0], ["Pu", "4b", 0.5, 0.5, 0.5], ["O", "24e", 0.2491, 0, 0]], "relaxed_in": "r²SCAN+U (U = 1 eV on Pu)", "starting_structure": "a guess, made by putting other elements into another crystal's structure, with its cell estimated from like compounds, by learned potentials and a fit to DFT's volumes"}, "ground_state": {"method": "r²SCAN+U", "program": "dft", "energy_above_hull_meV_per_atom": 0, "magnetic_order": "antiferromagnetic"}, "notes_on_the_results": {"notes": ["The remaining notes are on the crystal's structure and ground state.", "The ground state's moments on plutonium are the spins alone, without the orbital moments that spin–orbit coupling brings. The real moments on plutonium, and their order, may be quite different, or they may vanish.", "The electrons with a U may settle in several states, and this is the lowest that a search found in this cell."]}, "run_times": {"this_property": ["r²SCAN+U single point with density of states, 2 runs (20 atoms, 5×5×5 k-mesh, 11×11×11 k-mesh for the density of states, spin-polarised): 2.0 to 2.2 min each on 16 vCPUs (Intel Xeon).", "Of these, the runs added for the analysis of the shells (methods run: r²SCAN+U) used 33 vCPU-minutes.", "Of these, the runs added for the analysis of the band edges (methods run: r²SCAN+U) used 36 vCPU-minutes.", "A calculation may also rest on runs that weren't added for it."]}}